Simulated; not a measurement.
{"formula": "Ca5Sb3O", "space_group": "I4/mcm", "property": "phonon spectrum", "method": {"name": "harmonic phonons by finite displacements in r²SCAN+rVV10", "program": "Our DFT code for the forces and phonopy 4.13 for the interpolation, with our own scripts for the force constants and sums", "known_error": "In our tests of r²SCAN, 11 of 136 crystals with a measured structure had an imaginary mode, and in 7 crystals whose lowest mode was at 20i to 73i cm⁻¹, VASP's lay within 9 cm⁻¹ of it."}, "notes": ["The force constants are from frozen waves at 4 distinct wavevectors, on a superlattice that is at least 16 Å across.", "The electrons are smeared by 0.15 eV, which weakens any anomaly that comes from the Fermi surface.", "The zone's boundary is listed only where a wave doubles the cell.", "In a metal an imaginary mode can depend on the functional: in our test on a compound without moments, one of about 70i cm⁻¹ in r²SCAN was a real 75 in PBEsol.", "The k-points can move a metal's low modes far: in our tests a denser mesh raised one by half in one metal, and made a large imaginary one real in another.", "A negative frequency is an imaginary one.", "Wavevectors q are in the reciprocal axes of the conventional cell.", "The values leave out spin–orbit coupling."], "caution": "Some of these results are doubtful; see the notes after them.", "structure": {"cell": {"a": 8.186, "c": 14.391}, "sites": [["Ca", "4c", 0, 0, 0], ["Ca", "16l", 0.1473, 0.6473, 0.153], ["Sb", "4a", 0, 0, 0.25], ["Sb", "8h", 0.3536, 0.8536, 0], ["O", "4b", 0, 0.5, 0.25]], "relaxed_in": "r²SCAN+rVV10", "starting_structure": "a calculated one from the Alexandria database"}, "values": {"has_imaginary_modes": true, "most_imaginary_frequency_cm-1": -34, "most_imaginary_at": "q = (1/2, 0, 1/2)", "highest_frequency_cm-1": 443, "optical_frequencies_at_gamma_cm-1": [56, 74, 74, 75, 77, 82, 82, 82, 88, 88, 89, 89, 96, 101, 106, 106, 107, 117, 130, 133, 133, 134, 134, 136, 136, 140, 152, 152, 157, 161, 167, 173, 173, 189, 189, 193, 201, 216, 216, 221, 221, 222, 232, 297, 301, 395, 395, 395, 395, 436, 439], "frequencies_at_zone_boundary_cm-1": {"q = (1/2, 0, 1/2)": [-34, -34, 55, 55, 70, 70, 72, 72, 86, 86, 89, 89, 93, 93, 97, 97, 100, 100, 102, 102, 120, 120, 126, 126, 130, 130, 138, 138, 145, 145, 157, 157, 162, 162, 179, 179, 183, 183, 203, 203, 209, 209, 216, 216, 222, 222, 297, 297, 395, 395, 404, 404, 440, 440], "q = (1/2, 1/2, 0)": [35, 51, 61, 65, 71, 73, 74, 78, 79, 81, 83, 85, 85, 92, 96, 101, 104, 104, 106, 107, 114, 117, 120, 128, 129, 133, 137, 144, 144, 148, 149, 151, 158, 160, 182, 187, 192, 194, 195, 197, 209, 211, 215, 215, 216, 221, 292, 295, 397, 397, 410, 419, 437, 442], "q = (0, 0, 1)": [41, 60, 61, 61, 61, 70, 70, 78, 82, 82, 82, 86, 95, 95, 99, 100, 101, 101, 114, 117, 117, 117, 124, 124, 127, 128, 128, 136, 142, 144, 148, 157, 157, 180, 180, 184, 184, 188, 188, 202, 207, 207, 221, 221, 222, 222, 293, 305, 395, 395, 399, 399, 438, 442]}, "dispersion_cm-1": {"(ζ, 0, 0)": {"ζ = 0": [0, 0, 0, 56, 74, 74, 75, 77, 82, 82, 82, 88, 88, 89, 89, 95, 101, 106, 106, 107, 117, 130, 133, 133, 134, 134, 136, 136, 140, 152, 152, 157, 161, 167, 173, 173, 189, 189, 193, 201, 216, 216, 221, 221, 222, 232, 297, 301, 395, 395, 395, 395, 436, 439], "ζ = 1/2*": [-50, 24, 56, 60, 60, 72, 74, 75, 77, 87, 88, 89, 90, 94, 96, 97, 99, 102, 104, 105, 116, 124, 127, 127, 130, 130, 136, 138, 143, 150, 150, 156, 164, 164, 177, 182, 183, 185, 201, 205, 207, 209, 214, 216, 222, 224, 294, 300, 394, 396, 402, 405, 438, 442], "ζ = 1": [41, 60, 61, 61, 61, 70, 70, 78, 82, 82, 82, 86, 95, 95, 99, 100, 101, 101, 114, 117, 117, 117, 124, 124, 127, 128, 128, 136, 142, 144, 148, 157, 157, 180, 180, 184, 184, 188, 188, 202, 207, 207, 221, 221, 222, 222, 293, 305, 395, 395, 399, 399, 438, 442]}, "(ζ, ζ, 0)": {"ζ = 0": [0, 0, 0, 56, 74, 74, 75, 77, 82, 82, 82, 88, 88, 89, 89, 95, 101, 106, 106, 107, 117, 130, 133, 133, 134, 134, 136, 136, 140, 152, 152, 157, 161, 167, 173, 173, 189, 189, 193, 201, 216, 216, 221, 221, 222, 232, 297, 301, 395, 395, 395, 395, 436, 439], "ζ = 1/4*": [-11, 35, 44, 58, 58, 69, 76, 79, 82, 83, 85, 88, 89, 90, 96, 97, 97, 101, 104, 104, 119, 121, 128, 130, 132, 137, 137, 138, 143, 146, 151, 155, 156, 173, 178, 183, 184, 188, 202, 203, 207, 208, 215, 219, 221, 228, 296, 296, 395, 396, 402, 405, 437, 441], "ζ = 1/2": [35, 51, 61, 65, 71, 73, 74, 78, 79, 81, 83, 85, 85, 92, 96, 101, 104, 104, 106, 107, 114, 117, 120, 128, 129, 133, 137, 144, 144, 148, 149, 151, 158, 160, 182, 187, 192, 194, 195, 197, 209, 211, 215, 215, 216, 221, 292, 295, 397, 397, 410, 419, 437, 442]}, "(0, 0, ζ)": {"ζ = 0": [0, 0, 0, 56, 74, 74, 75, 77, 82, 82, 82, 88, 88, 89, 89, 95, 101, 106, 106, 107, 117, 130, 133, 133, 134, 134, 136, 136, 140, 152, 152, 157, 161, 167, 173, 173, 189, 189, 193, 201, 216, 216, 221, 221, 222, 232, 297, 301, 395, 395, 395, 395, 436, 439], "ζ = 1/2*": [36, 36, 41, 58, 67, 72, 80, 81, 81, 83, 83, 85, 85, 93, 93, 98, 98, 103, 108, 112, 122, 127, 127, 130, 130, 132, 132, 133, 139, 152, 154, 154, 154, 174, 178, 178, 187, 187, 192, 197, 215, 215, 219, 219, 222, 227, 295, 303, 394, 394, 398, 398, 438, 439], "ζ = 1": [41, 60, 61, 61, 61, 70, 70, 78, 82, 82, 82, 86, 95, 95, 99, 100, 101, 101, 114, 117, 117, 117, 124, 124, 127, 128, 128, 136, 142, 144, 148, 157, 157, 180, 180, 184, 184, 188, 188, 202, 207, 207, 221, 221, 222, 222, 293, 305, 395, 395, 399, 399, 438, 442]}}, "density_of_states": {"bin_width_cm-1": 25, "percent_of_modes": [1, 2, 9, 18, 11, 14, 7, 9, 13, 1, 0, 3, 1, 0, 0, 4, 3, 4], "percent_imaginary": 1.5}, "mean_frequency_cm-1": null, "zero_point_energy_meV_per_atom": null, "vibrational_entropy_J_per_K_mol_atoms": null, "isochoric_heat_capacity_J_per_K_mol_atoms": null}, "ground_state": {"method": "r²SCAN+rVV10", "program": "our DFT code", "energy_above_hull_meV_per_atom": 32, "magnetic_order": "none"}, "notes_on_the_results": {"notes": ["The imaginary modes weren't calculated again with more k-points, although too few can make one where the bands are steep.", "There are imaginary modes at 1 of the 4 wavevectors that were calculated. The lowest calculated mode is 34i cm⁻¹ at q = (1/2, 0, 1/2). It has 78% of its kinetic energy on Sb and 21% on Ca, and moves the atoms mostly perpendicular to c. Sb moves furthest. So the crystal, as calculated, would distort at 0 K, unless zero-point motion prevents it. Heat can make such a structure stable, which harmonic phonons can't show. The interpolation between the waves goes down to 50i cm⁻¹, which may be its own error.", "The sums over the modes don't count as values, since they need every mode to be real. With every imaginary mode, which is 1.5% of all, taken as a real one of the same size, the sums over the zone give a mean frequency of 167 cm⁻¹, a zero-point energy of 31.1 meV per atom, and at 298 K an entropy of 35.8 and a heat capacity of 23.3 J/(K·mol of atoms). The lowest gap in the spectrum runs from 232 to 292 cm⁻¹.", "The dispersion's lines are in the reciprocal axes of the conventional cell, and run from Γ up to the wave that doubles the primitive cell. A point with * is interpolated, which is least sure for the lowest branches, and can make a real mode imaginary. A mode with * that lies below the lowest calculated one may be the interpolation's own error. Here the interpolation may well make the lowest modes too soft."]}, "run_times": {"this_property": ["Our DFT code, r²SCAN+rVV10 single point, 42 runs: from 10 s (18 atoms, 6×6×6 k-mesh) to 5.0 min (36 atoms, 108 k-points) on 16 vCPUs, summing to 1.9 h.", "phonopy, phonon spectrum and thermal properties from given force constants (18 atoms): 2 s on 4 vCPUs (AMD EPYC).", "phonopy, phonon density of states from given force constants (18 atoms): 2 s on 4 vCPUs (AMD EPYC).", "phonopy, phonon dispersion from given force constants (18 atoms): 2 s on 4 vCPUs (AMD EPYC).", "Together these used 30 vCPU-hours."]}}